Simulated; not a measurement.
{"formula": "CuMnFeTe3", "space_group": "P2_1/m", "property": "magnetic ground state among collinear orders", "method": {"name": "r²SCAN+rVV10", "program": "dft", "known_error": "On metals of V to Ni other than oxides and halides in our tests, it told rightly whether a magnet has a net moment or is an antiferromagnet in 82 of 96, made strong magnets' net moments 14% too large on average, and gave moments to 13 of 22 that have no magnetic order. Its competing phases and elements may have used any of our builds. Put on one zero, their energies agreed within 0.13 meV per atom in nine of ten, but about one magnetic run in fifty ended in another state."}, "notes": ["The moments are spins alone, and a site's is that within a sphere whose radius is about 0.4 of its atom's shortest bond.", "A label such as Te1 counts that element's sites, in the structure's order.", "The values with spin–orbit coupling rest on a further run, with no atom moved and the spins started along c. All the others leave it out.", "The polarisation is averaged over about 0.1 eV.", "Moments that are too large can reverse the polarisation's sign, as they do in iron.", "In our tests, without rVV10, r²SCAN made most magnetic metals' net moments too large, a few by over half. A weak moment can be several times too large, and even a large one may not be real."], "caution": "Some of these results are doubtful; see the notes after them.", "values": {"magnetic_order": "ferrimagnetic", "kind_of_order_is_decided_in_this_method": true, "net_moment_μB_per_formula_unit": 0.64, "magnetisation_T": 0.052, "site_moments_μB": {"Mn": 3.9, "Fe": -2.98, "Te1": -0.04, "Te2": -0.08, "Te3": -0.1}, "spin_polarisation_at_fermi_level_percent": 35, "with_spin_orbit": {"sizes_of_spin_moments_μB": {"Mn": 3.9, "Fe": 2.97}, "net_spin_moment_μB_per_formula_unit": 0.64}, "without_it_on_the_same_k_points": {"sizes_of_spin_moments_μB": {"Mn": 3.9, "Fe": 2.98}, "net_spin_moment_μB_per_formula_unit": 0.63}, "list_of_orders": [{"order": "the ground state's order (spins opposed in none of the Fe–Fe pairs at 2.46 Å, all of the Fe–Mn pairs at 2.91 Å, all at 6.34 Å and none of the Mn–Mn pairs at 6.66 Å)", "energy_meV_per_magnetic_atom": -117}, {"order": "spins opposed in none of the Fe–Fe pairs at 2.46 Å, all of the Fe–Mn pairs at 2.91 Å, none at 6.34 Å and none of the Mn–Mn pairs at 6.66 Å", "energy_meV_per_magnetic_atom": -106}, {"order": "spins opposed in none of the Fe–Fe pairs at 2.46 Å, all of the Fe–Mn pairs at 2.91 Å, none at 6.34 Å and all of the Mn–Mn pairs at 6.66 Å", "energy_meV_per_magnetic_atom": -103}, {"order": "parallel spins", "energy_meV_per_magnetic_atom": 0}, {"order": "spins opposed in all of the Fe–Fe pairs at 2.46 Å, none of the Fe–Mn pairs at 2.91 Å, none at 6.34 Å and all of the Mn–Mn pairs at 6.66 Å", "energy_meV_per_magnetic_atom": 129}]}, "structure": {"cell": {"a": 7.708, "b": 3.731, "c": 10.372, "beta": 104.27}, "sites": [["Cu", "2e", 0.0866, 0.25, 0.0804], ["Mn", "2e", 0.7334, 0.25, 0.7058], ["Fe", "2e", 0.5388, 0.25, 0.4301], ["Te", "2e", 0.0837, 0.25, 0.8293], ["Te", "2e", 0.2177, 0.25, 0.4914], ["Te", "2e", 0.4347, 0.25, 0.1728]], "relaxed_in": "r²SCAN+rVV10", "starting_structure": "a calculated one from the Open Quantum Materials Database"}, "ground_state": {"method": "r²SCAN+rVV10", "program": "dft", "energy_above_hull_meV_per_atom": 45}, "notes_on_the_results": {"notes": ["By their coarse meshes of k-points, the list's energies can be several meV off.", "Spins are parallel out to 2.52 Å, and opposed in all of the Fe–Mn pairs at 2.88 Å and in all at 2.90 Å.", "This is the lowest state found from 22 collinear starts. The list's distances and energies, per Mn or Fe atom, are from rougher runs with fewer k-points, on the structure relaxed from parallel spins. With the two compared states relaxed and with the full k-points, this state lies 132 meV per Mn or Fe atom below parallel spins. The list leaves out further states, from −100 up."]}}